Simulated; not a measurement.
{"formula": "Pd14AlSn", "space_group": "P4/mmm", "property": "Mössbauer parameters", "of": {"nucleus": "119Sn"}, "method": {"name": "r²SCAN", "program": "dft", "known_error": "In our tests its isomer shifts missed 27 measured ones by 0.12 mm/s on average, and its splittings were typically a quarter off, and too large for tin(II)."}, "notes": ["The parameters are for atoms at rest. Velocities are for the γ ray of 23.87 keV. The splitting has the sign of eQVzz, for the excited level's tabulated quadrupole moment Q of −132 mb (Stone, IAEA, INDC(NDS)-0833, 2021).", "The isomer shift is against CaSnO₃ or SnO₂, from the density at the nucleus by a straight line that is fitted to the measured shifts of 27 sites. How well it ranks similar crystals hasn't been tested.", "Spin–orbit coupling is left out, which can move the gradients at and beside Sn. In our tests it moved some heavy elements' by next to nothing, and Bi's in Bi₂Se₃ by over half."], "structure": {"cell": {"a": 5.618, "c": 7.645}, "sites": [["Pd", "1a", 0, 0, 0], ["Pd", "1c", 0.5, 0.5, 0], ["Pd", "2e", 0, 0.5, 0.5], ["Pd", "2f", 0, 0.5, 0], ["Pd", "8r", 0.2466, 0.2466, 0.2543], ["Al", "1b", 0, 0, 0.5], ["Sn", "1d", 0.5, 0.5, 0.5]], "relaxed_in": "r²SCAN", "starting_structure": "a calculated one from the Alexandria database"}, "values": {"sites": {"Sn": {"isomer_shift_mm_per_s": 1.42, "quadrupole_splitting_mm_per_s": 0.22, "Vzz_1e21_V_per_m2": -2.69, "asymmetry": 0, "Vzz_axis": "along c"}}}, "ground_state": {"method": "r²SCAN", "program": "dft", "energy_above_hull_meV_per_atom": 20, "magnetic_order": "none"}, "notes_on_the_results": {"notes": ["By Löwdin's projections, Sn's valence shell holds 1.30 s and 2.53 p electrons, of which the p orbital along the axis of Vzz holds 0.87 electrons, and the two across it 0.83 each on average. These counts move charge from anions to cations, so they compare only between sites with like neighbours, and to about 0.03 electron. In our tests an imbalance of under 0.2 electron followed the gradient poorly. In a few test crystals an s electron was worth about +3.6 mm/s of shift, and a p electron −0.4."]}, "run_times": {"this_property": ["r²SCAN single point with electric field gradients (16 atoms, 768 k-points): 19 s on 16 vCPUs (AMD EPYC).", "r²SCAN single point with electric field gradients (16 atoms, 392 k-points): 62 s on 4 vCPUs (Intel Xeon).", "r²SCAN single point (16 atoms, 864 k-points): 20 s on 16 vCPUs (AMD EPYC).", "Together these used 15 vCPU-minutes."]}}